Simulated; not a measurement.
{"formula": "ScMnRu2C", "space_group": "P4/mmm", "property": "Bader charges", "method": {"name": "r²SCAN, with Bader's analysis of the density", "program": "our DFT code", "known_error": "In our tests on over 100 crystals, our DFT code's and VASP's mean charges of an element differed by 0.01 e in the median, and by about 0.3 e at most, in perchlorates, where our DFT code's match a calculation with all the electrons."}, "notes": ["A Bader charge is not an oxidation state: in a salt it's usually smaller, and in an alloy it also counts how the atoms share the space.", "Our own script averages the atoms' charges, and gives any maximum of the density on a bond between two like atoms of a non-metal or metalloid to those atoms.", "Electrons between the atoms, as in an electride, count as an atom's unless the density has a maximum there.", "The remaining notes are on the crystal's structure and ground state.", "r²SCAN can give a metal moments that are too large, or that the real one lacks, and can choose the wrong order."], "values": {"mean_charges_e": {"Sc": 1.58, "Mn": 0.58, "Ru": -0.46, "C": -1.24}, "mean_basin_volumes_Å3": {"Sc": 10.1, "Mn": 11.7, "Ru": 17.9, "C": 8.4}}, "structure": {"cell": {"a": 4.117, "c": 3.886}, "sites": [["Sc", "1a", 0, 0, 0], ["Mn", "1c", 0.5, 0.5, 0], ["Ru", "2e", 0, 0.5, 0.5], ["C", "1d", 0.5, 0.5, 0.5]], "relaxed_in": "r²SCAN", "starting_structure": "a calculated one from the Alexandria database"}, "ground_state": {"method": "r²SCAN", "program": "our DFT code", "energy_above_hull_meV_per_atom": 15, "magnetic_order": "antiferromagnetic"}, "run_times": {"this_property": ["Our DFT code, r²SCAN single point with Bader charges (10 atoms, 648 k-points, spin-polarised): 86 s on 4 vCPUs (AMD EPYC)."]}}